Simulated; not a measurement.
{"formula": "Rb3PO4", "space_group": "Pnma", "property": "lattice thermal conductivity", "of": {"temperature_K": 300}, "method": {"name": "the phonons' Boltzmann equation with three-phonon, four-phonon and isotope scattering, and wave-like tunnelling between branches, on forces from r²SCAN", "program": "The DFT code, phono3py 4.13 and FourPhonon 1.3, with our own scripts for the force constants", "known_error": "In our tests near 300 K, some in PBEsol, crystals that were too anharmonic for this method or had imaginary modes came out at 0.3 to 4 times the measured value."}, "notes": ["The crystal is taken as perfectly ordered, and any mixing of its elements on one kind of site, as in a solid solution, would usually lower the conductivity, and greatly if their masses differ widely.", "An element's sites are numbered in the order in which the structure lists them.", "Wavevectors q are in the reciprocal axes of the conventional cell.", "The remaining notes are on the crystal's structure and ground state.", "The gap in r²SCAN is typically 20 to 30% too narrow, by our tests."], "caution": "Some of these results are doubtful; see the notes after them.", "structure": {"cell": {"a": 11.674, "b": 8.439, "c": 6.188}, "sites": [["Rb", "4c", 0.0716, 0.25, 0.1369], ["Rb", "8d", 0.1438, 0.0076, 0.6913], ["P", "4c", 0.3856, 0.25, 0.7805], ["O", "4c", 0.2722, 0.25, 0.9119], ["O", "4c", 0.4875, 0.25, 0.9427], ["O", "8d", 0.1084, 0.5988, 0.1385]], "relaxed_in": "r²SCAN", "starting_structure": "a calculated one from the Materials Project"}, "values": {"conductivity_W_per_m_K": null}, "ground_state": {"method": "r²SCAN", "program": "dft", "energy_above_hull_meV_per_atom": 0, "magnetic_order": "none"}, "notes_on_the_results": {"notes": ["The conductivity isn't settled, since the calculation gives its phonons a mean width of 11.6% of their frequencies, which is too wide for the method, whose limit is 8%. That width may be the method's error, since the crystal has stiff bonds, with phonons up to 1053 cm⁻¹, and where such bonds swing, as in a molecular ion, this method can overstate four-phonon scattering. Without four-phonon scattering, whose calculated rates are unsure once they are so high, the mean width would be 5.6%. The fitted force constants give no imaginary phonon.", "The solution itself came to 0.67 W/(m K), as a mean over directions. That and the figures below may be far off, and count as no values. In our tests, crystals that were too anharmonic mostly came out at 0.4 to 0.9 times their measured conductivities, but CuI at 4 times. The force constants were fitted to the forces in 46 randomly displaced supercells, with Born charges found by perturbation theory with r²SCAN.", "By direction, the solution came to 0.76 W/(m K) along a, 0.59 along b and 0.68 along c.", "The heat capacity is 1.69 MJ/(m³ K). In displacements as large as classical thermal motion's, the cubic forces are 17% of the harmonic ones. The strongest bonds set that figure, which says little of a loosely held atom. Over all the modes, most of which carry little heat, the phonons' widths are on average 11.6% of their frequencies, and would be 5.6% without four-phonon scattering. Four-phonon collisions make 19% of the scattering of those that carry the heat.", "Half of the heat is carried by phonons below 31 cm⁻¹, and nine tenths below 97, in a spectrum that reaches 1053 and whose widest gap runs from 565 to 907. Half is carried by free paths of over 11 nm, in modes that hold 0.40% of the heat capacity. Half is carried by phonons that are faster than 2.0 km/s, and half by those that live longer than 4.4 ps. These medians follow whichever modes still carry the heat, so more scattering can raise them.", "By frequency, in steps of 20 cm⁻¹ from zero, the shares of the heat are 22, 47, 12, 6, 3, 2, 1, 0, 1 and 2%, with 3% above 200. By branch, counted from the lowest at each wavevector, the first 6 carry 29, 21, 22, 2, 2 and 1%, and the other 90 together 22%.", "These are the 8 modes with the largest shares of the heat on this mesh of 175 wavevectors, each with its number of equivalent wavevectors, its frequency, speed and lifetime, and their joint share: branch 1 at q = (1/5, 0, 0), ×2, 12 cm⁻¹, 2.2 km/s, 48 ps, 5.9%; branch 3 at q = (1/5, 0, 0), ×2, 22 cm⁻¹, 3.9 km/s, 15 ps, 5.7%; branch 1 at q = (0, 0, 1/7), ×2, 17 cm⁻¹, 2.1 km/s, 30 ps, 5.5%; branch 3 at q = (1/5, 0, 1/7), ×4, 38 cm⁻¹, 3.8 km/s, 5.9 ps, 5.3%; branch 3 at q = (0, 0, 1/7), ×2, 29 cm⁻¹, 3.7 km/s, 6.4 ps, 3.5%; branch 3 at q = (1/5, 1/5, 0), ×4, 39 cm⁻¹, 3.7 km/s, 3.4 ps, 2.9%; branch 2 at q = (1/5, 1/5, 0), ×4, 22 cm⁻¹, 2.1 km/s, 7.6 ps, 2.2%; branch 2 at q = (1/5, 0, 0), ×2, 14 cm⁻¹, 2.5 km/s, 14 ps, 2.2%. The modes nearest Γ also stand for the longer waves that the mesh misses, so their shares, and those of the lowest frequencies, depend on the mesh. The four-phonon rates are sampled at random, so the lifetime and share of a mode that is scattered mostly that way can be far off.", "It would be 19% higher without four-phonon scattering, the same with one isotope of each element, and the same by relaxation times, which treat every collision as resisting the flow. Tunnelling between modes gives 41% of it, or 0.28 W/(m K), which is left out of the shares of the heat above. Our own correction for the longest sound waves, which phono3py's mesh samples poorly, gives 11% of the conductivity. In grains of 100 nm, whose walls scatter every phonon, it is 0.61 W/(m K), or 91% as much. That includes 0.28 W/(m K) of tunnelling, which was calculated again with the walls' scattering added to the modes' widths. Of the heat in those grains, tunnelling aside, half is carried below 35 cm⁻¹ and nine tenths below 113, and the lowest three branches carry 67%. With tunnelling, the conductivity within such a grain is 0.66 W/(m K) along a, 0.55 along b and 0.61 along c. Tunnelling isn't calculated again for the mean values without four-phonon scattering and with one isotope of each element, but is held at 0.28 W/(m K).", "By the fitted force constants, the lowest optical mode at Γ is 45 cm⁻¹, with 93% of its kinetic energy on Rb (52% on Rb2 and 41% on Rb1); and the lowest mode of the waves that double the cell, at q = (1/2, 0, 0), is 31 cm⁻¹, moving the atoms mostly along c, with 75% of its kinetic energy on Rb (49% on Rb2 and 26% on Rb1) and 17% on O. Under 40 cm⁻¹ the fit can be off by tens of cm⁻¹, and can hide a weak instability. A mode can be low because its atoms are heavy, so these shares needn't show which atom is held most loosely.", "At 300 K its phonons are strongly damped. Heat then also shifts their frequencies, which is left out, and can change the value by a third or more. The widths and the four-phonon share may be too high, and the conductivity too low, since the crystal has stiff bonds, with phonons up to 1053 cm⁻¹, and where such bonds swing, as in a molecular ion, this method can overstate four-phonon scattering.", "A separate calculation of its harmonic spectrum, by frozen waves, found no imaginary mode at its own wavevectors."]}, "run_times": {"this_property": ["Drawing of randomly displaced supercells: 3 s on 4 vCPUs (AMD EPYC).", "r²SCAN single point, 50 runs: from 10 s (128 atoms, 1 k-point) to 48 s (160 atoms, 4 k-points) on 16 vCPUs (AMD EPYC), summing to 18 min.", "r²SCAN DFPT permittivity and Born charges with their ground state (32 atoms, 16 k-points, further k-points of its own for the field's response): 28 s on 16 vCPUs (AMD EPYC).", "phono3py and FourPhonon, phonon Boltzmann transport with three-phonon scattering and randomly sampled four-phonon processes, after a fit of force constants to given forces (32 atoms, 175 three-phonon q-points): 6.1 min on 16 vCPUs (Intel Xeon).", "Together these used 6.5 vCPU-hours."]}}